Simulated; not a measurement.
{"formula": "TlPbI3", "space_group": "Cmcm", "property": "the band gap in LAK, TASK, mTASK or HLE17, semilocal stand-ins for a hybrid", "method": {"name": "a meta-GGA made for gaps, starting from the crystal as relaxed in r²SCAN+rVV10", "program": "VASP 6.6.1", "settings": {"functional": "TASK"}, "run_in": "TASK", "in_general": "Each meta-GGA is self-consistent on the ground state's structure and magnetic order, without spin–orbit coupling. In our tests against measured gaps, mean errors for s–p semiconductors and wide-gap insulators were: TASK +0.1 and −0.5 eV, mTASK +0.4 and +0.5, LAK −0.2 and −2.4, HLE17 −0.3 and −1.7, and r²SCAN −0.6 and −2.5. All were low for oxides with empty d shells, and TASK averaged −0.7 in oxides and fluorides. VASP gives the levels, and our own scripts find the band edges. Any check in GPAW calls Libxc through a wrapper of our own for LAK and HLE17, and makes some of its PAW files afresh.", "caveats": ["With Tl, Pb or Bi, TASK's gaps lay 0.9 eV over the measured ones on average in our 15 tests, partly for want of spin–orbit coupling."]}, "notes": ["With Tl, Pb or Bi, TASK's gaps lay 0.9 eV over the measured ones on average in our 15 tests, partly for want of spin–orbit coupling."], "structure": {"cell": {"a": 4.617, "b": 14.915, "c": 11.796}, "sites": [["Tl", "4c", 0, 0.2473, 0.25], ["Pb", "4a", 0, 0, 0], ["I", "4c", 0, 0.919, 0.25], ["I", "8f", 0, 0.356, 0.5583]], "relaxed_in": "r²SCAN+rVV10", "starting_structure": "a measured one from the Crystallography Open Database"}, "values": {"band_gap_in_TASK_in_eV": 3.4, "excess_of_the_least_direct_gap_over_the_band_gap_in_TASK_in_eV": 0}, "notes_on_the_results": {"notes": ["Band gap in TASK, by VASP, on the structure that r²SCAN+rVV10 gave: 3.40 eV, direct, at the zone-boundary point k = (0, 1, 0). Here k is in the reciprocal axes of the conventional cell.", "Band gap in r²SCAN+rVV10 itself, by our DFT code in the ground state: 2.44 eV, direct, at the zone-boundary point k = (0, 1, 0)."]}, "run_times": {"this_calculation": ["VASP, TASK ground state and band-edge search (10 atoms, 24 k-points): 3.8 min on 16 vCPUs (Intel Xeon)."]}}